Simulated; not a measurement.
{"formula": "YMgAlSe4", "space_group": "Imma", "property": "point defect", "of": {"defect": "V on Mg's site"}, "method": {"name": "r²SCAN+rVV10 supercell at one k-point, searched from several starting structures in PBEsol, corrected for its size, and set against HSE06's band edges", "program": "VASP 6.6.1, with our DFT code for the band edges and the permittivity, and pydefect 0.10.1 for the correction", "known_error": "Twenty-nine levels of Ti to Cu, nearly all in tetrahedral semiconductors, were 0.2 eV from measured ones on average, but both in gaps of over 3.5 eV were 0.8 too high; formation energies were 0.5 eV off for Schottky and Frenkel pairs, nearly all in halides, and a like calculation of neutral oxygen vacancies was 0.8 eV off."}, "notes": ["Charges from +3 to −1 were calculated, in a supercell of 56 atoms whose images lie 11.1 Å apart. There, at one mean-value k-point, away from Γ, VASP relaxed 28 defect structures with PBEsol, and then, with r²SCAN+rVV10, the best at each charge that the defect held. A relaxation stops, often at its first step in the second functional, once it is predicted to gain under 4 meV more in the first or 8 meV in the second, and that gain is counted. One that runs out of steps may have up to 50 meV left. The size correction (after Kumagai and Oba) uses a static permittivity of 11.8 to 13.5 by axis."], "caution": "Some of these results are doubtful; see the notes after them.", "values": {"host_band_gap_eV": 1.4, "stable_charges": [2, 1, 0], "further_charges_may_be_stable": true, "transition_levels": [{"charges": "+2/+1", "above_valence_band_eV": 0.07, "below_conduction_band_eV": 1.32}, {"charges": "+1/0", "above_valence_band_eV": 0.8, "below_conduction_band_eV": 0.59}], "formation_energy_with_fermi_level_at_valence_band_top_eV": {"+3": -0.08, "+2": -0.87, "+1": -0.8, "0": 0.0}, "formation_energy_with_fermi_level_in_mid_gap_eV": -0.1, "growth_for_these_energies": {"favours_the_defect": "most", "chemical_potentials_from_elements_at_0_K_eV": {"V": -1.13, "Mg": -1.95}, "in_equilibrium_with": ["the phases into which the crystal would decompose, in its place", "solid MgSe from the Materials Project", "solid VSe from the Materials Project"]}, "unpaired_electrons": {"+2": 1, "+1": 2, "0": 3}, "capture_of_a_carrier": {"charge_before": 0, "captures": "hole", "zero_phonon_line_eV": 0.8, "relaxation_energy_eV": 0.31, "mean_phonon_energy_meV": 26, "huang_rhys_factor": 11.9, "classical_barrier_to_nonradiative_capture_eV": 0.2, "emission_peak_if_radiative_eV": 0.5, "emission_width_at_300_K_eV": 0.31}}, "structure": {"cell": {"a": 7.867, "b": 7.874, "c": 11.121}, "sites": [["Y", "4c", 0.25, 0.25, 0.25], ["Mg", "4a", 0, 0, 0], ["Al", "4e", 0, 0.25, 0.619], ["Se", "8h", 0, 0.0065, 0.7524], ["Se", "8i", 0.2408, 0.25, 0.9963]], "relaxed_in": "r²SCAN+rVV10", "starting_structure": "a calculated one from the Alexandria database"}, "ground_state": {"method": "r²SCAN+rVV10", "program": "our DFT code", "energy_above_hull_meV_per_atom": 58, "magnetic_order": "none"}, "notes_on_the_results": {"notes": ["Aligned by the mean electrostatic potential, HSE06's valence-band top lies 0.32 eV below r²SCAN+rVV10's, and its conduction-band bottom 0.05 eV above r²SCAN+rVV10's, whose gap is 1.03 eV with the supercell's settings. Unless it is said below, a deep level stays put while those edges move, so its depth changes by that edge's shift.", "At a charge of +2, with one unpaired electron and 74% of the atoms' spin on one V, it has 6 Se at 2.60 Å, where Mg had 6 Se at 2.74 Å. At a charge of +1, with two unpaired electrons and 91% of the atoms' spin on one V, it has 6 Se at 2.62 to 2.65 Å, where Mg had 6 Se at 2.74 Å. At a charge of 0, with three unpaired electrons and 94% of the atoms' spin on one V, it has 6 Se at 2.71 Å, where Mg had 6 Se at 2.74 Å.", "These energies put the crystal 58 meV per atom above its competing phases of other formulas, so it is taken as level with them, which narrows the chemical potentials' range or fixes them.", "At a charge of 0 the defect can capture a hole from the valence-band top, which frees 0.80 eV. The atoms then move, by 2.1 amu^½ Å in mass-weighted distance, and give 0.31 eV to phonons, so the emission peaks at 0.50 eV. Of that relaxation, 0.13 eV is the correction for the cell's size, mostly for the ions' polarisation beyond it. The motion and its forces are only those within the cell. By the forces that set off that motion, the phonons' mean energy is 26 meV, and so the Huang–Rhys factor is 12. That makes the band 0.21 eV wide at half its height in the cold, and 0.31 eV at 300 K. The two states' parabolas cross 0.20 eV up, which is the classical barrier to capture without light. Any error in HSE06's gap passes into these energies. Stiff modes rule the phonons' mean energy, so the Huang–Rhys factor is a lower bound. This isn't the light of a transition within V's own d or f shells, which wasn't calculated. In our tests in GaN, this method's emission peaks were 0.15 to 0.9 eV too low.", "Where V has a partly filled d or f shell, its levels are less sure, since r²SCAN misplaces such a shell. At a charge of +3 a state with two unpaired electrons lay lowest in PBEsol, but had some of its charge in a band. So the one that was kept, with no unpaired electrons, may be an excited state, and that charge more stable than it seems. That near the valence-band top, and at so high a charge, (+2/+1) may not lie in the gap at all, given the error of the correction for the cell's size.", "With the Fermi level less than 0.80 eV above the valence-band top its energy is below zero, so it would form until it had pushed the Fermi level back. No growth is in equilibrium with so unstable a crystal. Its own atoms' chemical potentials are on average 0.06 eV higher than those that are used, and one element's may be many times that, which would shift the formation energies, but not the levels.", "At a charge of +3, where it isn't stable, the last carriers may be the band's own, which only so small a cell holds near the defect. The level (+2/+1) lies inside r²SCAN's own valence band, and would leave the gap if it moved with that edge to HSE06's. Only the nearest neighbours are listed, so longer bonds may be left out.", "The remaining notes are on the crystal's structure and ground state.", "At its size, the gap in r²SCAN+rVV10 is typically 20 to 40% too narrow, by our tests, and can be under half the real one."]}, "run_times": {"this_property": ["Our DFT code, r²SCAN single point, 2 runs (14 atoms): 8 s (3×3×3 k-mesh) and 18 s (5×5×5 k-mesh) on 4 vCPUs (AMD EPYC).", "Our DFT code, r²SCAN single point with band energies (14 atoms, 3×3×3 k-mesh, bands at 47 k-points): 10 s on 16 vCPUs (AMD EPYC).", "Our DFT code, r²SCAN single point with band energies, 2 runs (14 atoms): 11 s (3×3×3 k-mesh, bands at 5 k-points) and 13 s (4×4×4 k-mesh, bands at 4 k-points) on 4 vCPUs.", "Our DFT code, HSE06 single point (14 atoms, 48 k-points): 2.2 min on 16 vCPUs (Intel Xeon).", "Our DFT code, r²SCAN DFPT Γ-point phonons, permittivity and Born charges with their ground state (14 atoms, 72 k-points, further k-points of its own for the field's response): 60 s on 16 vCPUs (AMD EPYC).", "pydefect, finite-size charge corrections, 32 runs: 2 to 4 s each on 4 vCPUs (Intel Xeon), summing to 67 s.", "Its runs, timed or not, include those on the perfect crystal, and any on an element, but not those behind its hull of competing phases."]}}